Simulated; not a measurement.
{"formula": "ZrGe2O6", "space_group": "P-31m", "property": "infrared spectrum", "method": {"name": "r²SCAN, from the harmonic vibrations at Γ and the Born charges", "program": "dft", "known_error": "In our tests of r²SCAN on 200 measured infrared and Raman lines of 41 crystals, half of the frequencies were within 1.6% and nine in ten within 7%, soft ones worst, but no intensity was compared with a measurement."}, "notes": ["By symmetry, the optical modes are 2A1g + 4Eg, seen in Raman spectra alone; 3A2u + 4Eu, seen in infrared spectra alone; and A1u + 2A2g, seen in neither.", "Only a few kinds of bond are examined in naming a mode's motion, so it may also stretch others.", "The lines are at their harmonic, transverse frequencies. Stability away from Γ wasn't calculated. Intensities are areas, averaged over directions and for a mole of the formula as it's written. A relative one has the largest as 100, and is null where symmetry forbids the line. Brackets give the direction of the field that is absorbed. Only the main shares of the kinetic energy are given.", "The remaining notes are on the crystal's structure and ground state.", "The gap in r²SCAN is typically 20 to 30% too narrow, by our tests."], "values": {"infrared_active_lines": 7, "strongest_line_cm-1": 469, "its_intensity_km_per_mol": 3122, "total_intensity_km_per_mol": 9814, "highest_polar_longitudinal_frequency_cm-1": 776, "lines": [{"frequency_cm-1": 182, "symmetry": "A2g", "relative_intensity": null, "raman_active": false, "kinetic_energy": "Ge 96%"}, {"frequency_cm-1": 212, "symmetry": "Eu (⊥ c)", "relative_intensity": 38, "raman_active": false, "kinetic_energy": "Zr 71%, O 17%"}, {"frequency_cm-1": 218, "symmetry": "A2u (∥ c)", "relative_intensity": 32, "raman_active": false, "kinetic_energy": "Zr 58%, O 40%"}, {"frequency_cm-1": 313, "symmetry": "Eg", "relative_intensity": null, "raman_active": true, "kinetic_energy": "O 74%, Ge 26%"}, {"frequency_cm-1": 340, "symmetry": "Eu (⊥ c)", "relative_intensity": 63, "raman_active": false, "kinetic_energy": "O 67%, Ge 32%"}, {"frequency_cm-1": 382, "symmetry": "Eg", "relative_intensity": null, "raman_active": true, "kinetic_energy": "Ge 72%, O 28%"}, {"frequency_cm-1": 395, "symmetry": "A2u (∥ c)", "relative_intensity": 14, "raman_active": false, "kinetic_energy": "O 83%"}, {"frequency_cm-1": 465, "symmetry": "A1g", "relative_intensity": null, "raman_active": true, "kinetic_energy": "O 100%"}, {"frequency_cm-1": 466, "symmetry": "A2u (∥ c)", "relative_intensity": 65, "raman_active": false, "kinetic_energy": "O 49%, Ge 47%", "motion": "stretches Ge–O"}, {"frequency_cm-1": 469, "symmetry": "Eu (⊥ c)", "relative_intensity": 100, "raman_active": false, "kinetic_energy": "O 90%", "motion": "stretches Ge–O"}, {"frequency_cm-1": 481, "symmetry": "Eg", "relative_intensity": null, "raman_active": true, "kinetic_energy": "O 99%", "motion": "stretches Ge–O"}, {"frequency_cm-1": 539, "symmetry": "Eu (⊥ c)", "relative_intensity": 3, "raman_active": false, "kinetic_energy": "O 98%", "motion": "stretches Ge–O"}, {"frequency_cm-1": 570, "symmetry": "A2g", "relative_intensity": null, "raman_active": false, "kinetic_energy": "O 96%", "motion": "stretches Ge–O"}, {"frequency_cm-1": 647, "symmetry": "A1u", "relative_intensity": null, "raman_active": false, "kinetic_energy": "O 100%", "motion": "stretches Ge–O"}, {"frequency_cm-1": 691, "symmetry": "Eg", "relative_intensity": null, "raman_active": true, "kinetic_energy": "O 99%", "motion": "stretches Ge–O"}, {"frequency_cm-1": 768, "symmetry": "A1g", "relative_intensity": null, "raman_active": true, "kinetic_energy": "O 100%", "motion": "stretches Ge–O"}]}, "structure": {"cell": {"a": 4.871, "c": 4.579}, "sites": [["Zr", "1a", 0, 0, 0], ["Ge", "2d", "1/3", "2/3", 0.5], ["O", "6k", 0.3528, 0, 0.2736]], "relaxed_in": "r²SCAN", "starting_structure": "a calculated one, made by putting other elements into a structure from the Materials Project or the Crystallography Open Database and relaxing it with the learned potential PET-OMat"}, "ground_state": {"method": "r²SCAN", "program": "dft", "energy_above_hull_meV_per_atom": 35, "magnetic_order": "none"}, "notes_on_the_results": {"notes": ["The Born charges, as means over directions and each element's atoms, are 5.82 for Zr, 4.27 for Ge and −2.39 for O. A line's dipole needn't follow from the mean Born charges, since their principal values run from −3.64 to −1.39 for O."]}, "run_times": {"this_property": ["r²SCAN DFPT Γ-point phonons, permittivity and Born charges with their ground state (9 atoms, 5×5×5 k-mesh, further k-points of its own for the field's response): 12 s on 16 vCPUs (AMD EPYC)."]}}